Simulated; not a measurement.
{"formula": "MoMnIrGe", "space_group": "F-43m", "property": "plasma frequency and Fermi velocity", "method": {"name": "r²SCAN", "program": "The DFT code and BoltzTraP2 26.3.1", "known_error": "In our tests on 28 metals, its plasma frequencies missed the measured ones by 13% in the median and were mostly too high, most of all in the magnets Fe and FeSn, at 1.7 and 2.6 times the measured."}, "notes": ["BoltzTraP2 interpolated the bands from 120 irreducible k-points. The sums over the Fermi surface are at 300 K, without spin–orbit coupling. The plasma frequency is Drude's, unscreened. All electrons are taken to have one mean free path λ, which isn't calculated. Correlations that make electrons heavier are left out.", "These are the figures of the magnetic order that is given, and can change much with that order.", "The remaining notes are on the crystal's structure and ground state.", "r²SCAN can give a metal moments that are too large, or that the real one lacks, and can choose the wrong order."], "structure": {"cell": {"a": 6.08}, "sites": [["Mo", "4a", 0, 0, 0], ["Mn", "4c", 0.25, 0.25, 0.25], ["Ir", "4b", 0.5, 0.5, 0.5], ["Ge", "4d", 0.75, 0.75, 0.75]], "relaxed_in": "r²SCAN", "starting_structure": "a calculated one from the Alexandria database"}, "values": {"plasma_frequency_eV": 2.84, "rms_fermi_velocity_1e5_m_per_s": 3.69, "resistivity_times_mean_free_path_1e-16_ohm_m2": 24.8, "spin_polarisation_of_current_percent": 49}, "ground_state": {"method": "r²SCAN", "program": "dft", "energy_above_hull_meV_per_atom": 97, "magnetic_order": "ferrimagnetic"}, "notes_on_the_results": {"notes": ["The mean plasma frequency is 2.45 eV for the majority spin and 1.43 eV for the minority spin, which add in squares. In these sums the two spins have 0.29 and 0.03 states per eV and atom, with root-mean-square velocities of 3.34 and 6.12 × 10⁵ m/s. With one relaxation time, the current's spin polarisation is 49%, in favour of the majority spin."]}, "run_times": {"this_property": ["r²SCAN single point with band energies, 3 runs (4 atoms, 16×16×16 k-mesh, spin-polarised): from 18 s (bands at 56 k-points) to 35 s (bands at 320 k-points) on 4 vCPUs (AMD EPYC), summing to 71 s.", "BoltzTraP2, band interpolation and Boltzmann transport, 2 runs (4 atoms, 9 bands): 8 s (56 irreducible k-points) and 8 s (120 irreducible k-points) on 4 vCPUs (Intel Xeon).", "Together these used 5.8 vCPU-minutes."]}}